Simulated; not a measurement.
{"formula": "HfTi2InC", "space_group": "P4/mmm", "property": "electric field gradients and quadrupole couplings", "method": {"name": "r²SCAN", "program": "dft", "known_error": "In our tests on 74 crystals, none a known magnet or with a U, 83 quadrupole couplings lay typically 10% from the measured ones, but small ones can be far off, and in four salts with nearly degenerate d orbitals Fe's Mössbauer splittings were mostly 1.6 to 3 times too large."}, "notes": ["The gradients are for atoms at rest. Vzz is the tensor's principal value of largest size. A coupling is the size of eQVzz/h, for the isotope's tabulated quadrupole moment Q (Stone, IAEA, INDC(NDS)-0833, 2021).", "Spin–orbit coupling is left out, which can move the gradients at and beside Hf and In. In our tests it moved some heavy elements' by next to nothing, and Bi's in Bi₂Se₃ by over half.", "The gradients are those of the magnetic state, whose order, uneven filling of the orbitals or slight distortion can give a site a gradient or an asymmetry that the structure's symmetry forbids. Where it makes a site's atoms differ, the largest is given. An NQR line leaves out the hyperfine field of that order, which would split it."], "caution": "Some of these results are doubtful; see the notes after them.", "structure": {"cell": {"a": 4.252, "c": 4.497}, "sites": [["Hf", "1a", 0, 0, 0], ["Ti", "2e", 0, 0.5, 0.5], ["In", "1c", 0.5, 0.5, 0], ["C", "1b", 0, 0, 0.5]], "relaxed_in": "r²SCAN", "starting_structure": "a calculated one from the Alexandria database"}, "values": {"sites": {"Hf": {"Vzz_1e21_V_per_m2": -50.7, "asymmetry": 0.02, "isotope": "177Hf", "quadrupole_coupling_size_MHz": 4135, "highest_NQR_line_MHz": 886}, "Ti": {"Vzz_1e21_V_per_m2": -11.5, "asymmetry": 0.18, "isotope": "49Ti", "quadrupole_coupling_size_MHz": 68.6, "highest_NQR_line_MHz": 14.7}, "In": {"Vzz_1e21_V_per_m2": 3.46, "asymmetry": 0.03, "Vzz_axis": "along c", "isotope": "115In", "quadrupole_coupling_size_MHz": 64.6, "highest_NQR_line_MHz": 10.8}, "C": {"Vzz_1e21_V_per_m2": 0.27, "asymmetry": 0.05}}}, "ground_state": {"method": "r²SCAN", "program": "dft", "energy_above_hull_meV_per_atom": 42, "magnetic_order": "ferrimagnetic", "kind_of_order_is_decided_in_this_method": false}, "notes_on_the_results": {"notes": ["Among the atoms of In, Vzz lies along 2 different directions.", "By Löwdin's projections, In's p orbital along the axis of Vzz holds 0.93 electrons, and the two across it 0.93 each on average. These counts move charge from anions to cations, so they compare only between sites with like neighbours, and to about 0.03 electron. In our tests an imbalance of under 0.2 electron followed the gradient poorly.", "At Hf, Ti and C, a coarser mesh of k-points may change the gradient by up to a quarter, or by 0.04 × 10²¹ V/m² where it is small.", "The remaining notes are on the crystal's structure and ground state.", "The magnetic order is undecided, since the lowest states are too close to rank with confidence. DFT often gives a metal weak moments that the real one lacks, so this one's may not be real."]}, "run_times": {"this_property": ["r²SCAN single point with electric field gradients, 2 runs (10 atoms, spin-polarised): 73 s (1,152 k-points) and 2.1 min (2,420 k-points) on 16 vCPUs (AMD EPYC).", "r²SCAN single point (10 atoms, 512 k-points, spin-polarised): 46 s on 16 vCPUs (AMD EPYC).", "Together these used 66 vCPU-minutes."]}}